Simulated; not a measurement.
{"formula": "Ti2Au2C", "space_group": "R-3m", "property": "relaxed structure and formation energy", "method": {"name": "r²SCAN", "program": "dft", "known_error": "On alloys and other crystals with few anions or none in our tests, it missed measured formation enthalpies by 0.05 eV per atom and volumes by 1.5% on average. Its competing phases and elements may have used any of our builds. Put on one zero, their energies agreed within 0.13 meV per atom in nine of ten, but about one magnetic run in fifty ended in another state."}, "notes": ["A learned potential took the relaxation's first steps, and DFT finished it. No distortion of lower symmetry was looked for, except any that an order of spins or orbitals brings, so the crystal may be unstable against one.", "The values with spin–orbit coupling rest on a further run, with no atom moved. All the others leave it out.", "The hull is built from a list of measured and predicted phases of these elements, in the same method. Most of those were relaxed by a learned potential and then loosely by DFT, which in a few left the potential's cell as it was.", "In our tests the cohesive energies of 22 transition metals missed by 0.4 eV per atom on average, and a compound carries its elements' errors in proportion.", "The states at the Fermi level are averaged over about 0.1 eV.", "The formation energy is relative to ω-Ti (lower in r²SCAN than its usual form), fcc Au and graphite.", "Our list of phases has no other structure of this formula, so none was compared."], "values": {"formation_energy_eV_per_atom": -0.621, "energy_above_hull_meV_per_atom": 64, "cohesive_energy_eV_per_atom": 5.39, "band_gap_eV": 0.0, "states_at_fermi_level_per_eV_per_atom": 0.34, "unenhanced_sommerfeld_coefficient_mJ_per_K2_per_mol_of_atoms": 0.81, "density_g_per_cm3": 11.34, "volume_Å3_per_atom": 14.69, "magnetic_order": "none", "formation_energy_with_spin_orbit_eV_per_atom": -0.624, "band_gap_with_spin_orbit_eV": 0.0, "states_at_fermi_level_with_spin_orbit_per_eV_per_atom": 0.34, "dimensions_of_bonding": 3, "is_polar": false, "nearest_neighbours_Å": {"Ti–C": 2.11, "Ti–Au": 2.8}, "neighbours": {"Ti": "3 C at 2.11 Å, 3 Au at 2.80 Å and 9 Ti (3 at 2.89 and 6 at 3.08 Å)", "Au": "3 Ti at 2.80 Å and 9 Au (3 at 2.95 and 6 at 3.08 Å)", "C": "6 Ti at 2.11 Å [CTi₆ octahedron, angles 86 to 94°]"}, "lowest_mixture_of_other_formulas": [{"formula": "TiAu2", "space_group": "Cmcm", "share_of_atoms": 0.6, "formation_energy_eV_per_atom": -0.489, "structure_is_from": "our own calculations"}, {"formula": "TiC", "space_group": "Fm-3m", "share_of_atoms": 0.4, "formation_energy_eV_per_atom": -0.98, "structure_is_from": "the Materials Project"}], "energy_above_that_mixture_meV_per_atom": 64}, "structure": {"cell": {"a": 3.076, "c": 26.895}, "sites": [["Ti", "6c", 0, 0, 0.3756], ["Au", "6c", 0, 0, 0.1228], ["C", "3a", 0, 0, 0]], "relaxed_in": "r²SCAN", "before_relaxation": {"source": "a calculated one from the Alexandria database", "space_group": "R-3m", "cell": {"a": 3.088, "c": 27.244}, "sites": [["Ti", "6c", 0, 0, 0.3751], ["Au", "6c", 0, 0, 0.1225], ["C", "3a", 0, 0, 0]]}}, "notes_on_the_results": {"notes": ["Through its 3 C, Ti shares edges with 3 Ti, and corners with 9 Ti (Ti–C–Ti 94 to 180°). That count leaves out Au.", "No lower state came from starting with parallel or opposed spins."]}, "run_times": {"relaxation_and_ground_state": ["The learned potential PET-MAD, first guess at the structure, which DFT may not use (5 atoms): 20 s on 4 vCPUs (AMD EPYC).", "r²SCAN single point, 11 runs: from 7 s (5 atoms, 432 k-points, light settings) to 26 s (10 atoms, 289 k-points, spin-polarised, light settings) on 4 vCPUs (Intel Xeon), summing to 2.2 min.", "r²SCAN single point, 2 runs (10 atoms, spin-polarised, light settings): 8 s (216 k-points) and 10 s (392 k-points) on 16 vCPUs (AMD EPYC).", "r²SCAN relaxation (5 atoms, 675 k-points, 6 steps): 19 s on 4 vCPUs (Intel Xeon).", "r²SCAN single point with band energies (5 atoms, 722 k-points, bands at 276 k-points): 15 s on 4 vCPUs (Intel Xeon).", "r²SCAN single point with density of states (5 atoms, 432 k-points, 3,456-point k-mesh for the density of states): 13 s on 4 vCPUs (Intel Xeon).", "r²SCAN+SOC single point with density of states (5 atoms, 432 k-points, 3,456-point k-mesh for the density of states): 13 s on 16 vCPUs (Intel Xeon).", "Together these used 22 vCPU-minutes."]}}